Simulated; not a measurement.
{"formula": "Ba2MnInS5", "space_group": "Cmc2_1", "property": "orbital make-up of the electronic states", "method": {"name": "r²SCAN+rVV10, with Löwdin's projections of the states", "program": "our DFT code", "known_error": "In our tests on 61 crystals, our DFT code and VASP agreed within 0.05 eV on a centre and 1 point on a share nine times in ten, but another choice of orbitals often changes a share by 10 to 60% of itself, and typically moves a centre by 0.1 eV, or by 0.3 for an early metal's d and 0.7 for a metal's p."}, "notes": ["Our DFT code projects the states on free atoms' orbitals, made orthogonal by Löwdin's method, and our own script averages over energy, so counts and shares are approximate.", "A shell's centre is the mean energy of the middle 80% of its filled states, over all its element's atoms, and its marks are the means around their 10% and 90% points. Its count includes its share of the bonds, so a formally empty shell has one too.", "Energies are from the valence-band top, and states are counted down to −12 eV, or −17 for Ba 5p, In 5s, In 5p and S 3p. A shell may have gaps between its marks, so its centre is a mean and needn't be a level. Weight in a distant band can pull a mark far out, and the centre too.", "The shares of the highest filled and the lowest empty state are means over any states that are degenerate with them. Those within 0.3 eV can differ, since a flatter band nearby can outweigh that state.", "The rest of the states lies in shells that aren't named, such as most elements' outer s, or in no orbital, as between the atoms. Most metals' empty p shells aren't projected on, so their neighbours' counts and shares take in part of that weight.", "The empty d shell of Ba is projected on for the shares, and not for the counts.", "The d shell of Ba is wide enough to take in part of the neighbours' states, so its weight in the filled states can be too high.", "These states are calculated without spin–orbit coupling, which would split Ba 5p and In 5p.", "The remaining notes are on the crystal's structure and ground state.", "Without a U, the gap in r²SCAN+rVV10 of a compound with moments on an open d shell can be several times too narrow.", "r²SCAN+rVV10 can choose the wrong magnetic order, or give one to a crystal that really has none."], "structure": {"cell": {"a": 4.128, "b": 17.627, "c": 12.388}, "sites": [["Ba", "4a", 0, 0.1237, 0], ["Ba", "4a", 0, 0.1251, 0.3666], ["Mn", "4a", 0, 0.4375, 0.2475], ["In", "4a", 0, 0.2061, 0.6683], ["S", "4a", 0, 0.039, 0.6703], ["S", "4a", 0, 0.3063, 0.036], ["S", "4a", 0, 0.3115, 0.3165], ["S", "4a", 0, 0.3466, 0.6825], ["S", "4a", 0, 0.4953, 0.4066]], "relaxed_in": "r²SCAN+rVV10", "starting_structure": "a calculated one from the Alexandria database"}, "values": {"filled_shells": {"Ba 5p": {"electrons_per_atom": 6.0, "centre_eV": -11.94, "lower_mark_eV": -12.9, "upper_mark_eV": -10.8}, "Mn 3d": {"electrons_per_atom": 5.3, "centre_eV": -2.71, "lower_mark_eV": -4.0, "upper_mark_eV": -0.6}, "In 5s": {"electrons_per_atom": 0.9, "centre_eV": -6.03, "lower_mark_eV": -12.4, "upper_mark_eV": -4.2}, "In 5p": {"electrons_per_atom": 1.6, "centre_eV": null, "lower_mark_eV": null, "upper_mark_eV": -2.1}, "S 3p": {"electrons_per_atom": 5.0, "centre_eV": -2.05, "lower_mark_eV": -4.1, "upper_mark_eV": -0.7}}, "shares_within_0.3_eV_of_the_valence_band_top_percent": {"S 3p": 62, "Mn 3d": 30, "Ba 5d": 3, "the rest": 4}, "shares_within_0.3_eV_of_the_conduction_band_bottom_percent": {"S 3p": 60, "Mn 3d": 33, "Ba 5d": 2, "the rest": 5}, "shares_of_the_highest_filled_state_percent": {"S 3p": 65, "Mn 3d": 29, "Ba 5d": 3, "the rest": 4}, "shares_of_the_lowest_empty_state_percent": {"S 3p": 60, "Mn 3d": 32, "Ba 5d": 3, "the rest": 6}}, "ground_state": {"method": "r²SCAN+rVV10", "program": "our DFT code", "energy_above_hull_meV_per_atom": 83, "magnetic_order": "antiferromagnetic"}, "notes_on_the_results": {"notes": ["Part of In 5p lies far down, among the s bands, which pull its lower mark down to −12.8 eV, and can pull its centre too, which comes out at −6.04 eV, so neither is given as a value.", "The highest energy at which Ba 5p holds most of the states is −11.51 eV, with no empty range between that and the next filled states."]}, "run_times": {"this_property": ["Our DFT code, r²SCAN+rVV10 single point with density of states, 2 runs (36 atoms, 48 k-points, 245-point k-mesh for the density of states, spin-polarised): 7.9 to 8.9 min each on 16 vCPUs (AMD EPYC).", "Of these, the runs added for the analysis of the shells (methods run: r²SCAN+rVV10) used 2.4 vCPU-hours.", "Of these, the runs added for the analysis of the band edges (methods run: r²SCAN+rVV10) used 2.1 vCPU-hours.", "A calculation may also rest on runs that weren't added for it."]}}